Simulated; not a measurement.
{"property": "migration barrier of a dopant or an impurity", "host": "Si", "host_structure": "diamond-cubic", "guest": "H", "defect": "interstitial H", "charge": -1, "unpaired_electrons": 0, "choice_of_charge": "A rough first look in r²SCAN tried the charges +1 and −1. This one was taken as the lowest of those over part of the gap. It needn't be the stable one at a given Fermi level.", "definition": "The highest point of the lowest path that was found on which the guest can travel without end in at least one direction, counted from the defect's lowest form (a form is a relaxed local minimum), at a fixed charge and spin. As for diffusion in equilibrium, the path needn't pass through that form, though a guest that starts there has to get out of it first. The guest may take a host atom's site while that atom stays beside it (within 3.3 Å for the lowest form, unless the path has a lower one, and about 4.7 Å on the way, or 0.3 Å more in the larger cell). It leaves out the energy to form the defect, and any trapping at others.", "method": "Plane-wave PAW DFT in our DFT code, on the host's r²SCAN lattice, with the supercell fixed and all atoms free. Forms were relaxed from many starts and joined by climbing-image elastic bands, in r²SCAN at 420 eV, in 64 sites with 2×2×2 k-points. The search then went on from its low forms and hops in 216 sites with one mean-value k-point. In all it took 47 relaxations and 38 bands in r²SCAN. r²SCAN's barrier is from single points on the deciding structures, at 520 eV with 2×2×2 k-points. HSE06's adds to each of those the change from r²SCAN to HSE06 in the 64-site cell, where both relaxed the forms and the bands. HSE06 had no search of its own. The barrier has no spin polarisation. Single points at 420 eV, with the searches' k-points, then tested the lowest form and the highest saddle against r²SCAN's triplet and, if that lay under 2.5 eV above, against a start with opposite spins. Warnings about magnetism can come from those. A charged cell has a uniform background, and no correction, which would nearly cancel in a barrier. There is no zero-point, thermal, spin–orbit or added dispersion term.", "known_errors": "Against measured barriers of interstitials, r²SCAN missed 13 in covalent semiconductors, mostly silicon, by 0.11 eV on average (at worst 0.75 too low); 5 of H, Li and He in TiO₂, SnO₂ and In₂O₃ by 0.42 eV on average (at worst 1.15 too low); and 10 loosely measured ones, most in nitrides, by 0.43 eV on average (at worst 1.15 too low). HSE06 did about as well. None was of a halogen or in HfO₂, ZrO₂ or Al₂O₃, and a measured barrier can include trapping or be along a harder direction. The search can miss a lower form or path. A second one, with other random starts and twice the effort, moved 3 of 97 barriers by over 0.1 eV. VASP, on the same structures, came within 0.02 eV of 18 r²SCAN barriers of closed-shell defects in hosts with a gap, on average, and 0.11 at worst.", "migration_barrier_eV": {"r2SCAN": 0.41, "HSE06": 0.46}, "r2SCAN_barrier_is_for_travel": "in all three dimensions", "directions": {"about": "These are r²SCAN's as relaxed, and those by extent count from form A. Directions and planes are in the conventional cell, and stand for their equivalents, which together may span more dimensions than one path does. All but the lowest had a lighter search, and so are upper bounds.", "r2SCAN_barriers_by_extent_of_travel_eV": {"in all three dimensions": 0.46}}, "path": {"about": "Structures and energies here are r²SCAN's as relaxed, before the final single points, and energies count from form A. A letter stands for all of a form's copies by symmetry, and a hop may be taken either way. Up to five of the lowest forms are listed, with those on the path. Other atoms than those named may lie well off their sites.", "forms": {"A": {"r2SCAN_energy_eV": 0.0, "is": "H between the sites. Nearest to the guest are 1 Si at 1.70 Å."}, "B": {"r2SCAN_energy_eV": 0.44, "is": "H between the sites. Nearest to the guest are 2 Si at 1.63 Å."}}, "hops": [{"hop": 1, "between": ["A", "A"], "largest_moves": "H by 2.3 Å", "r2SCAN_energies_along_it_eV": [0.0, 0.17, 0.46, 0.19, 0.07, 0.01], "is_the_highest": true}], "a_sequence_of_hops_that_repeats": [1], "at_the_highest_saddle": "Nearest to the guest are 6 Si at 2.22 to 2.26 Å."}, "r2SCAN_as_relaxed_by_sites_in_the_supercell_eV": {"64": 0.44, "216": 0.46, "64, for the larger cell's form and saddle": 0.44}, "structures": {"about": "The cells are the host's r²SCAN ones. The atoms are those within 4.5 Å of the guest, in Å from it, as r²SCAN relaxed them. The saddle needn't lie beside the lowest form.", "space_group": "Fd-3m (227)", "conventional_cell_ang": [[5.444, 0.0, 0.0], [0.0, 5.444, 0.0], [0.0, 0.0, 5.444]], "supercell_ang": [[0.0, -16.332, 0.0], [-16.332, 0.0, 0.0], [0.0, 0.0, -16.332]], "lowest_form": ["H 0.00 0.00 0.00", "Si 0.96 1.02 0.96", "Si 1.15 -1.50 -1.56", "Si -1.56 -1.50 1.15", "Si -1.57 1.22 -1.57", "Si -0.25 -0.17 2.57", "Si 2.57 -0.17 -0.25", "Si -0.24 2.62 -0.24", "Si -0.21 -2.86 -0.21", "Si -0.21 -0.15 -2.93", "Si -2.93 -0.15 -0.21", "Si 2.41 2.49 2.41", "Si 1.15 -1.52 3.89", "Si 3.89 -1.52 1.15", "Si 3.90 1.21 -1.58", "Si -1.58 1.21 3.90", "Si 1.15 3.95 -1.58", "Si -1.58 3.95 1.15"], "highest_saddle": ["H 0.00 0.00 0.00", "Si -0.67 0.68 -2.00", "Si 0.69 -0.68 2.02", "Si -2.03 -0.70 -0.68", "Si 0.70 2.03 -0.68", "Si -0.69 -2.04 0.70", "Si 2.04 0.69 0.70", "Si -2.02 2.03 2.03", "Si 0.68 -0.67 -3.38", "Si 2.04 -2.03 -2.02", "Si -3.39 0.66 0.68", "Si -0.66 3.39 0.68", "Si -0.66 0.67 3.40", "Si 0.67 -3.40 -0.66", "Si 3.40 -0.67 -0.66", "Si -2.02 2.03 -3.41", "Si 2.04 -2.03 3.43", "Si -3.43 -2.05 -2.03", "Si 2.05 3.43 -2.03", "Si -2.04 -3.44 2.04", "Si 3.44 2.04 2.04"]}, "warnings_in_any_run_including_those_set_aside": {"cutoff_below_recommended": "The cutoff of 420 eV is below the recommended 500 eV.", "neb_end_point": "The last end point has a residual force of 0.0932 eV/Å, so the barrier from this end point is underestimated.", "lost_moment": "An atom or the cell lost its initial magnetic moment."}, "run_times": ["a first look at one charge, with several r²SCAN relaxations side by side, in our DFT code (65 atoms): 179 s on 16 vCPUs (AMD EPYC).", "a stretch of the search, which is many r²SCAN relaxations and elastic bands, in our DFT code, 2 runs (65 to 217 atoms): 800 to 4,094 s each on 16 vCPUs (AMD EPYC).", "r²SCAN single point, in our DFT code, 2 runs (65 atoms): 28 to 34 s each on 16 vCPUs (AMD EPYC).", "r²SCAN single point, at the higher cutoff and on the finer mesh, in our DFT code, 2 runs (217 atoms): 136 to 154 s each on 16 vCPUs (AMD EPYC).", "relaxations in r²SCAN and then in HSE06, in our DFT code (65 atoms): 97 s on 16 vCPUs (AMD EPYC).", "elastic bands in r²SCAN and then in HSE06, with their ends' relaxations, in our DFT code (65 atoms): 290 s on 16 vCPUs (AMD EPYC).", "HSE06 single point, in our DFT code (65 atoms): 79 s on 16 vCPUs (AMD EPYC).", "r²SCAN single points that test a closed shell against spin-polarised states, in our DFT code (217 atoms): 328 s on 16 vCPUs (AMD EPYC).", "r²SCAN and HSE06 single points that test a closed shell against spin-polarised states, in our DFT code, 2 runs (65 atoms): 516 to 557 s each on 16 vCPUs (AMD EPYC)."]}